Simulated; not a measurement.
{"formula": "Ba2YO3F", "space_group": "P4/nmm", "property": "elastic stiffness", "method": {"name": "r²SCAN, from the stresses under strains of about 1% with the atoms relaxed, at 0 K", "program": "dft", "known_error": "In our tests of r²SCAN on semiconductors and insulators without moments, the bulk modulus was typically 6% from the measured one (167 crystals), and the shear modulus 4%, mostly too high (57)."}, "notes": ["The constants are the independent ones, in Voigt's notation, with x along a and y in the plane of a and b.", "The first three moduli are a polycrystal's, as Hill's means of Reuss's and Voigt's bounds, and they give the sound speeds and the Debye temperature. The hydrostatic bulk modulus is a single crystal's, in the limit of zero pressure. The minimum conductivity is Cahill's estimate of what vibrations alone would carry in the same solid fully disordered, at high temperature, and isn't the crystal's.", "An elastically stable crystal can still have unstable vibrations.", "The remaining notes are on the crystal's structure and ground state.", "The gap in r²SCAN is typically 20 to 30% too narrow, by our tests."], "structure": {"origin_choice": 2, "cell": {"a": 4.367, "c": 13.661}, "sites": [["Ba", "2c", 0.25, 0.25, 0.1017], ["Ba", "2c", 0.25, 0.25, 0.38], ["Y", "2c", 0.25, 0.25, 0.7595], ["O", "2c", 0.25, 0.25, 0.919], ["O", "4f", 0.75, 0.25, 0.2642], ["F", "2c", 0.25, 0.25, 0.5746]], "relaxed_in": "r²SCAN", "starting_structure": "a calculated one, made by putting other elements into a structure from the Materials Project or the Crystallography Open Database and relaxing it with the learned potential PET-OMat"}, "values": {"bulk_modulus_GPa": 83.4, "shear_modulus_GPa": 36.6, "young_modulus_GPa": 95.9, "poisson_ratio": 0.31, "elastically_stable": true, "elastic_constants_GPa": {"C11": 135, "C12": 52.6, "C13": 57.0, "C33": 147, "C44": 28.8, "C66": 45.7}, "density_g_per_cm3": 5.49, "hydrostatic_bulk_modulus_GPa": 83.3, "bulk_modulus_bounds_GPa": [83.3, 83.5], "shear_modulus_bounds_GPa": [35.9, 37.4], "universal_anisotropy_index": 0.22, "bulk_over_shear_modulus": 2.27, "young_moduli_along_x_y_z_GPa": [105, 105, 112], "linear_compressibilities_along_x_y_z_per_TPa": [4.25, 4.25, 3.51], "longitudinal_sound_speed_km_per_s": 4.91, "transverse_sound_speed_km_per_s": 2.58, "mean_sound_speed_km_per_s": 2.89, "debye_temperature_K": 325, "minimum_lattice_thermal_conductivity_W_per_m_K": 0.8}, "ground_state": {"method": "r²SCAN", "program": "dft", "energy_above_hull_meV_per_atom": 7, "magnetic_order": "none"}, "run_times": {"this_property": ["r²SCAN relaxation in a fixed cell for the elastic constants, 5 runs (14 atoms, 100 k-points): from 7 s (1 step) to 20 s (7 steps) on 16 vCPUs (AMD EPYC), summing to 81 s."]}}